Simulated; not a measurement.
{"material": "amorphous Si₃₃Te₄₉Se₁₈", "nominal_atomic_percent": {"Se": 18.0, "Si": 33.0, "Te": 49.0}, "how_its_cells_were_made": "A learned potential (a NEP) cooled 6 melts of about 100 atoms (starting temperature 1200 K) at 0.7 K/ps, under 0.3 GPa, and another, PET-MAD, annealed them. VASP, in r²SCAN+rVV10 without spin, then relaxed each glass's atoms and volume at 0 K. The melts were cooled under a load, which was chosen to bring six trial glasses near their measured densities. So fast a quench leaves more disorder than a real glass has, and the composition may really crystallise or unmix.", "cell": "Number 6 of 6. One cell's values scatter about the glass's.", "atoms_in_the_cell": {"Se": 18, "Si": 33, "Te": 49}, "structure": {"method": "A learned potential's quench, last relaxed in r²SCAN+rVV10 by our DFT code.", "cubic_cell_side_angstrom": 15.227, "positions_angstrom": {"Se": [[2.18, 14.28, 7.11], [8.13, 4.25, 1.71], [5.87, 0.87, 2.17], [3.29, 14.02, 0.13], [4.94, 11.6, 6.06], [1.26, 0.71, 12.44], [8.0, 12.09, 7.88], [6.07, 10.7, 14.92], [9.73, 13.41, 0.84], [8.64, 1.05, 14.33], [11.25, 13.91, 7.39], [6.17, 3.94, 7.65], [0.16, 12.7, 12.17], [5.77, 8.89, 11.54], [8.08, 6.14, 5.12], [9.21, 9.13, 10.51], [0.49, 1.17, 1.09], [11.09, 5.68, 3.1]], "Si": [[3.52, 0.31, 12.15], [14.6, 4.53, 7.58], [11.34, 3.24, 8.93], [2.72, 7.19, 13.15], [4.79, 6.92, 12.14], [14.25, 12.81, 3.87], [2.45, 2.28, 1.42], [10.53, 0.15, 0.01], [10.15, 5.12, 1.08], [14.39, 11.15, 10.86], [9.01, 13.93, 6.97], [6.27, 5.77, 9.04], [8.97, 10.32, 12.47], [1.56, 14.43, 1.63], [12.02, 11.94, 6.45], [15.12, 14.15, 7.21], [14.35, 11.95, 7.05], [4.8, 7.83, 6.03], [2.72, 14.21, 9.33], [2.2, 5.93, 5.64], [4.18, 0.88, 0.62], [7.48, 7.25, 14.58], [7.05, 9.27, 13.42], [11.23, 9.64, 9.53], [5.3, 9.74, 4.75], [0.81, 14.43, 10.75], [4.41, 0.75, 3.98], [4.82, 9.14, 0.86], [9.14, 4.67, 3.73], [10.37, 12.8, 13.93], [8.15, 4.38, 6.6], [11.44, 3.55, 0.03], [7.21, 11.84, 5.75]], "Te": [[9.1, 2.59, 5.15], [3.77, 10.29, 2.82], [4.05, 1.09, 9.83], [7.75, 9.87, 4.28], [11.85, 12.01, 3.92], [4.0, 5.6, 10.14], [8.47, 12.78, 12.26], [6.4, 5.33, 13.28], [8.3, 13.76, 4.58], [12.62, 3.78, 11.14], [0.39, 11.08, 5.06], [8.15, 5.36, 10.73], [15.14, 4.21, 9.99], [8.06, 0.81, 8.03], [4.23, 12.28, 9.78], [6.23, 7.18, 1.55], [2.78, 2.7, 3.86], [13.58, 4.52, 14.57], [0.18, 5.98, 4.15], [12.13, 14.54, 13.47], [9.84, 3.04, 13.31], [0.37, 10.58, 8.76], [12.73, 7.64, 9.56], [4.01, 13.05, 12.45], [10.15, 1.25, 9.86], [12.05, 11.86, 10.42], [5.28, 0.57, 6.25], [14.14, 6.8, 6.48], [2.5, 8.62, 15.19], [4.5, 5.73, 4.62], [10.97, 9.71, 6.99], [14.9, 12.77, 1.42], [2.46, 8.07, 6.95], [9.86, 5.32, 8.32], [13.01, 6.71, 12.23], [14.22, 0.11, 9.26], [14.3, 15.11, 5.0], [2.61, 4.71, 0.89], [1.78, 3.9, 7.17], [6.64, 7.96, 7.83], [14.64, 9.19, 12.61], [12.76, 2.91, 6.86], [2.78, 14.03, 3.79], [9.95, 6.94, 14.56], [1.76, 4.89, 13.46], [11.58, 1.64, 1.7], [4.95, 1.77, 13.62], [10.92, 10.35, 14.09], [1.53, 8.16, 11.13]]}}, "density": {"method": "The volume that VASP's r²SCAN+rVV10 gave after the learned potential's quench.", "known_error": "It was about 4% under the measured density in 32 chalcogenide glasses and films.", "g_per_cm3": 4.05}, "thermal_conductivity": {"method": "Calculated by the harmonic theory of Allen and Feldman, in r²SCAN+rVV10 without spin, by our plane-wave PAW DFT code. That relaxed the cell's atoms again at its volume, to 0.003 eV/Å, and found its force constants by perturbation theory, at 300 eV and Γ. They were interpolated to 4×4×4 wavevectors, with the long-ranged forces of the Born charges. A mode's diffusivity sums its couplings to the others by the heat flux, and we gave that sum's delta function a Gaussian's standard deviation of 0.38 meV, which is four spacings of the lower half of the modes. The modes have Bose–Einstein statistics, and the structure is frozen at every temperature. Anharmonicity, the long free paths of sound waves, any electrons' heat and a film's interfaces are left out.", "known_error": "It usually reads low, and it failed its check on changes. For about 35 chalcogenide glasses and films at room temperature, it gave a median of about 0.75 of the measured value, and 0.6 to 1.15 for eight in ten. Most bulk selenides read about 0.7, as did Ge₂Sb₂Te₅, the best-measured film, while one laboratory's films and two Te-rich glasses mostly read high. It followed the changes among bulk Ge–Ga–Se glasses, but among like tellurides it did worse than assuming none. Other temperatures are unchecked, and many such glasses soften or crystallise below 600 K.", "at_300_k_w_per_m_k": 0.115, "along_x_y_and_z_at_300_k_w_per_m_k": [0.11, 0.107, 0.126], "by_temperature_w_per_m_k": {"100 K": 0.0993, "150 K": 0.106, "200 K": 0.111, "250 K": 0.113, "300 K": 0.115, "400 K": 0.116, "500 K": 0.117, "600 K": 0.118}}, "dielectric_response": {"method": "Perturbation theory in r²SCAN+rVV10 by our DFT code, on one shifted k-point, with the ions' part from the harmonic modes at Γ. One soft mode can dominate that part in a cell.", "known_error": "These weren't checked against measurements, and defect levels in a quenched cell's gap can inflate them. In 99 chalcogenide cells the electronic constant was a median 6% above that of a method in VASP, and the static one 9%.", "electronic_dielectric_constant": 7.33, "static_dielectric_constant": 11.9, "mean_born_charges_e": {"Se": -1.37, "Si": 1.82, "Te": -0.72}}, "run_times": ["r²SCAN+rVV10 relaxation, perturbation theory with a field and Allen–Feldman sums in our DFT code (100 atoms): 2,151 s on 16 vCPUs (AMD EPYC)."]}